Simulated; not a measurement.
{"formula": "Gd3Ag3GeSi2", "space_group": "P-62m", "property": "magnetic ground state among collinear orders", "method": {"name": "r²SCAN", "program": "dft", "known_error": "On compounds whose moments are Gd's in our tests, it told rightly whether a magnet has a net moment or is an antiferromagnet in 74 of 88, and gave a net moment to 14 of the 68 antiferromagnets. Its competing phases and elements may have used any of our builds. Put on one zero, their energies agreed within 0.13 meV per atom in nine of ten, but about one magnetic run in fifty ended in another state."}, "notes": ["The moments are spins alone, and a site's is that within a sphere whose radius is about 0.4 of its atom's shortest bond.", "r²SCAN can choose the wrong magnetic order in a metal."], "caution": "Some of these results are doubtful; see the notes after them.", "structure": {"cell": {"a": 7.119, "c": 4.244}, "sites": [["Gd", "3f", 0.416, 0, 0], ["Ag", "3g", 0.7439, 0, 0.5], ["Ge", "1a", 0, 0, 0], ["Si", "2d", "1/3", "2/3", 0.5]], "relaxed_in": "r²SCAN", "starting_structure": "a calculated one from the Open Quantum Materials Database"}, "values": {"magnetic_order": "antiferromagnetic", "kind_of_order_is_decided_in_this_method": false, "net_moment_μB_per_formula_unit": 0.0, "site_moments_μB": {"Gd": [7.09, -7.09], "Si": [0.08, -0.08, 0.03, -0.03]}, "list_of_orders": [{"order": "the ground state's order (spins opposed in 1/3 of the Gd–Gd pairs at 3.71 Å, none at 4.24 Å and 2/3 at 5.13 Å)", "energy_meV_per_magnetic_atom": -10.4}, {"order": "spins opposed in 2/3 of the Gd–Gd pairs at 3.71 Å, none at 4.24 Å and 2/3 at 5.13 Å", "energy_meV_per_magnetic_atom": -8.7}, {"order": "spins opposed in 2/3 of the Gd–Gd pairs at 3.71 Å, none at 4.24 Å and none at 5.13 Å", "energy_meV_per_magnetic_atom": -5.8}, {"order": "spins opposed in none of the Gd–Gd pairs at 3.71 Å, all at 4.24 Å and none at 5.13 Å", "energy_meV_per_magnetic_atom": -3.3}, {"order": "parallel spins", "energy_meV_per_magnetic_atom": 0}]}, "ground_state": {"method": "r²SCAN", "program": "dft", "energy_above_hull_meV_per_atom": 0}, "notes_on_the_results": {"notes": ["By their coarse meshes of k-points, the list's energies can be several meV off.", "The magnetic order is undecided, since the lowest states are too close to rank with confidence. One of them has a net moment of 7.1 μB per formula unit, and the values are for another. Spins are opposed in 1/3 of the Gd–Gd pairs at 3.71 Å and in none at 4.24 Å. The spins form (100) layers 1.0 to 2.6 Å apart, three up and three down.", "This is the lowest state found from nine collinear starts. The list's distances and energies, per Gd, are from rougher runs with fewer k-points, on the structure relaxed from parallel spins. With the full k-points, and relaxed only where that promised a gain, this state lies 11.3 meV per Gd below parallel spins. Relaxing this order promised next to no gain, so its structure is the one to which the parallel start relaxed. The list leaves out further states, from −3.2 up."]}}